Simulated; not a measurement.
{"material": "amorphous SiO₂/largely crystalline HfO₂ with an oxide layer of 75% Ag and 25% C", "family": "dipole layers between amorphous silica and largely crystalline hafnia", "design": {"dopant": "C", "codopant": "Ag", "share": 75}, "added_cations_1e14_per_cm2": {"Ag": 5.44, "C": 1.81}, "method": "Learned potentials made this structure. NEP89 quenched the two films, and PET-MAD relaxed them, and then, with every mass set to 25 u, melted the middle of the stack at 5000 K, held it at 3200 K for 4.5 ps, cooled it to 1400 K in 9 ps and then to 100 K, and relaxed it. r²SCAN at 500 eV (PAW, Γ point, dipole correction) then relaxed it for up to 12 steps, towards 0.12 eV/Å. Atoms tagged 0 stayed where the potentials put them, and those tagged 2 moved as one body. The undoped stacks' and crystalline oxides' values were calculated beforehand in the DFT code, with the same PAW files. A threshold shift is the vacuum step of a blank, which is the same stack with a layer of HfO₂, less this stack's. In trials with C alone, no chain of bonds joined the silica to the hafnia in 12 of 16 cells. The shift of such a cell is that of two separate faces with the oxide between them, and not of a bonded gate stack. About half of the carbon was free CO₂.", "check_against_measurements": "This method missed its check: for six elements, differences between mean shifts were 0.32 V off, where 0.25 was allowed and predicting no change gives 0.44. That supports a large change's direction, and not its size. The other quantities are unchecked. No measured shift was compared for Ag. No measured shift was compared for C.", "limits": "There is no silicon channel, gate metal or fixed charge, and the layer was put at the interface by hand. The potentials have no explicit long-range electrostatics. PET-MAD's energies favour large dipoles more than r²SCAN's do, so it probably exaggerates differences between layers. The slab's free faces can set its gap. The melt's height is fixed by an assumed volume for each oxide, which the added thickness mostly repeats.", "note": "This is one small glass. Its step scatters from glass to glass by 0.6 to 1.2 V, depending on the layer, so only the mean of many is a prediction. A state's shares are as the DFT code divides it among the atoms, and another division would give other shares.", "zero_of_the_shifts": "The blank only adds HfO₂ to HfO₂, which should shift nothing, yet its vacuum step lies 0.26 ± 0.05 V from that of the stack with no layer, for an unknown cause. So the zero of these shifts is unsure by about that much, and those from the blank were mostly more negative than the measured ones.", "threshold_shift_of_all_cells_V": {"mean": -0.906, "standard_error": 0.093, "cells": 125, "mean_from_the_stack_with_no_layer": -0.631}, "r2SCAN": {"vacuum_step_hafnia_less_silica_eV": -0.405, "slab_gap_eV": 2.456, "highest_filled_state_shares": {"O": 0.43, "Si": 0.01, "Hf": 0.02, "Ag": 0.55, "C": 0.0}, "lowest_empty_state_shares": {"O": 0.43, "Si": 0.04, "Hf": 0.03, "Ag": 0.47, "C": 0.03}, "threshold_shift_V": -1.275, "largest_force_left_eV_per_angstrom": 0.493, "dopants": {"Ag": {"effective_coordination_number": 2.86, "oxygen_bond_angstrom": 2.265, "share_of_its_oxygens_on_Si": 0.54, "share_of_its_oxygens_on_Hf": 0.54}, "C": {"effective_coordination_number": 2.49, "oxygen_bond_angstrom": 1.224, "share_of_its_oxygens_on_Si": 0.6, "share_of_its_oxygens_on_Hf": 0.2}}, "Si_O_Si_bridges": 42, "oxygens_on_one_Si": 12, "O_O_bonds": 0}, "structure_from_the_learned_potentials": {"cell_angstrom": [10.5, 10.5, 29.0], "elements": "O O Si O O Si O Si Si O O O Si O O O O O O O O O O Si O O O O O Si Si O Si Si O O O O Si O O O O Si Si O Si Si Si O O Si Si O Si O O O Si O O O Si O Si O O Si O O O Si O O Hf O O O Hf O Hf O O O O O O Hf O O Hf O O O O O Hf O Hf O Hf O Hf O Hf Hf O Hf Hf Hf O Hf O O Hf O O Hf O Hf O Hf O O O O O O O O Hf Hf O Hf O O O O Hf O Hf O O O Ag O Ag Ag O Ag O O O Ag C C Ag O O", "tags": "101110010000011110111100011001100101111000100010100000101101001000011010121221211211122112111121122211222212222121212122112212211112111222211212111111111111111", "positions_angstrom": [[7.184, 8.265, 11.519], [4.267, 9.809, 8.782], [0.363, 9.728, 11.093], [0.327, 5.948, 18.245], [10.442, 3.134, 13.585], [1.011, 0.326, 6.735], [6.202, 9.382, 6.862], [5.924, 0.951, 12.087], [4.406, 6.244, 7.204], [1.91, 1.123, 5.633], [3.037, 5.492, 7.594], [6.726, 3.792, 5.174], [10.164, 8.204, 6.622], [1.226, 6.652, 9.861], [4.839, 1.925, 12.641], [2.389, 7.485, 13.621], [9.164, 3.494, 11.227], [7.624, 4.59, 7.592], [1.808, 9.283, 10.358], [5.379, 10.265, 11.029], [0.353, 9.449, 12.637], [1.472, 2.635, 11.417], [8.337, 10.475, 7.852], [10.288, 6.881, 9.164], [7.386, 8.302, 8.901], [2.068, 4.207, 9.434], [9.401, 9.427, 10.435], [5.408, 3.419, 7.456], [9.9, 5.67, 8.158], [3.617, 6.857, 12.846], [5.862, 9.062, 12.049], [10.489, 1.35, 7.44], [3.357, 1.663, 6.16], [1.912, 5.38, 10.602], [8.288, 2.269, 6.52], [0.767, 4.947, 11.708], [3.177, 5.915, 11.511], [8.193, 4.356, 19.74], [8.225, 8.29, 10.308], [9.252, 4.658, 5.67], [2.946, 2.609, 7.441], [0.332, 9.541, 6.009], [4.435, 5.866, 13.922], [2.288, 4.052, 7.77], [7.985, 3.82, 6.202], [8.599, 2.178, 9.156], [7.9, 2.812, 10.459], [4.647, 9.438, 7.241], [2.733, 10.16, 9.328], [0.233, 6.815, 5.987], [1.908, 10.267, 7.959], [6.268, 4.406, 8.445], [8.918, 1.454, 7.759], [4.84, 5.424, 5.838], [7.612, 5.951, 16.615], [10.433, 8.205, 8.236], [6.618, 5.974, 15.324], [6.706, 3.833, 9.909], [7.622, 9.087, 7.516], [9.135, 6.934, 10.305], [4.16, 0.255, 6.388], [5.475, 5.844, 8.412], [0.04, 3.529, 12.102], [4.175, 7.852, 6.994], [10.364, 5.351, 6.626], [8.543, 8.26, 6.463], [1.026, 4.237, 6.768], [4.976, 5.955, 15.53], [3.43, 0.374, 14.55], [4.233, 2.712, 5.244], [7.226, 1.706, 11.42], [5.255, 3.833, 5.859], [0.519, 2.568, 18.148], [6.717, 0.711, 23.766], [7.091, 2.456, 19.675], [6.72, 4.211, 23.776], [1.466, 0.709, 23.766], [8.511, 2.387, 18.204], [2.761, 9.452, 23.397], [5.703, 9.504, 18.23], [6.93, 5.953, 19.791], [9.487, 2.459, 22.006], [5.628, 0.704, 20.184], [9.968, 0.765, 16.305], [2.885, 4.103, 19.782], [9.158, 7.711, 23.818], [6.765, 5.958, 21.814], [4.339, 4.042, 18.242], [5.692, 2.396, 18.243], [6.762, 9.461, 21.808], [1.833, 5.951, 19.674], [0.382, 0.695, 20.068], [0.398, 7.743, 20.16], [5.601, 7.626, 20.061], [6.766, 2.468, 21.812], [2.895, 7.789, 19.802], [9.717, 4.101, 18.412], [1.514, 5.955, 21.814], [2.764, 2.455, 23.4], [6.718, 7.712, 23.767], [7.095, 9.447, 19.675], [5.6, 4.288, 20.049], [8.013, 9.458, 23.392], [4.234, 9.454, 22.006], [0.1, 0.709, 22.292], [8.014, 2.457, 23.396], [3.203, 9.53, 17.932], [8.014, 5.958, 23.399], [2.762, 5.953, 23.401], [0.099, 7.708, 22.293], [3.907, 7.705, 23.824], [4.459, 0.69, 18.528], [3.912, 4.204, 23.826], [8.5, 9.521, 18.194], [5.348, 7.706, 22.296], [8.195, 7.556, 19.731], [4.236, 5.956, 22.013], [9.634, 0.683, 18.343], [1.466, 7.705, 23.769], [0.103, 4.208, 22.296], [3.492, 5.949, 18.359], [1.777, 9.458, 19.658], [9.158, 0.706, 23.817], [9.485, 9.459, 22.001], [4.46, 7.326, 16.251], [3.906, 0.7, 23.819], [1.516, 2.465, 21.813], [2.606, 1.194, 10.151], [0.393, 4.179, 20.181], [2.955, 0.684, 19.914], [4.357, 7.832, 18.285], [5.353, 4.208, 22.3], [4.53, 4.592, 16.285], [1.796, 2.425, 19.691], [3.189, 2.312, 17.935], [4.239, 2.458, 22.013], [1.512, 9.456, 21.81], [9.162, 4.206, 23.82], [5.348, 0.706, 22.294], [8.627, 7.184, 16.789], [9.704, 7.828, 18.365], [1.469, 4.208, 23.774], [8.127, 0.702, 19.964], [9.486, 5.958, 22.01], [0.315, 7.122, 12.848], [4.726, 7.97, 12.369], [10.445, 10.292, 14.535], [1.642, 1.275, 16.415], [0.52, 9.367, 18.09], [2.343, 8.608, 15.585], [8.559, 4.64, 16.766], [6.331, 10.194, 13.168], [0.426, 0.873, 10.7], [9.421, 2.847, 15.488], [4.372, 0.616, 15.187], [1.52, 1.566, 10.762], [4.748, 3.858, 13.22], [6.462, 5.977, 17.846], [5.23, 0.837, 15.941]]}, "structure_after_r2SCAN": {"cell_angstrom": [10.5, 10.5, 29.0], "elements": "O O Si O O Si O Si Si O O O Si O O O O O O O O O O Si O O O O O Si Si O Si Si O O O O Si O O O O Si Si O Si Si Si O O Si Si O Si O O O Si O O O Si O Si O O Si O O O Si O O Hf O O O Hf O Hf O O O O O O Hf O O Hf O O O O O Hf O Hf O Hf O Hf O Hf Hf O Hf Hf Hf O Hf O O Hf O O Hf O Hf O Hf O O O O O O O O Hf Hf O Hf O O O O Hf O Hf O O O Ag O Ag Ag O Ag O O O Ag C C Ag O O", "tags": "101110010000011110111100011001100101111000100010100000101101001000011010121221211211122112111121122211222212222121212122112212211112111222211212111111111111111", "positions_angstrom": [[7.229, 8.24, 11.517], [4.267, 9.809, 8.782], [0.416, 9.484, 11.08], [0.84, 6.004, 17.355], [10.639, 3.149, 13.539], [1.011, 0.326, 6.735], [6.202, 9.382, 6.862], [5.995, 0.995, 11.923], [4.406, 6.244, 7.204], [1.91, 1.123, 5.633], [3.037, 5.492, 7.594], [6.726, 3.792, 5.174], [10.164, 8.204, 6.622], [1.234, 6.655, 9.794], [4.767, 1.87, 12.344], [2.585, 7.257, 13.481], [9.288, 3.537, 11.194], [7.624, 4.59, 7.592], [1.84, 9.169, 10.278], [5.736, 10.344, 10.749], [0.372, 8.817, 12.488], [1.503, 2.618, 11.309], [8.337, 10.475, 7.852], [10.288, 6.881, 9.164], [7.386, 8.302, 8.901], [2.042, 4.19, 9.394], [9.435, 9.423, 10.371], [5.408, 3.419, 7.456], [9.9, 5.67, 8.158], [3.757, 6.887, 12.508], [5.914, 9.124, 11.846], [10.489, 1.35, 7.44], [3.357, 1.663, 6.16], [1.947, 5.405, 10.516], [8.288, 2.269, 6.52], [0.925, 4.966, 11.704], [3.31, 5.962, 11.192], [8.704, 4.439, 18.875], [8.256, 8.277, 10.294], [9.252, 4.658, 5.67], [2.946, 2.609, 7.441], [0.332, 9.541, 6.009], [4.878, 5.936, 13.254], [2.288, 4.052, 7.77], [7.985, 3.82, 6.202], [8.599, 2.178, 9.156], [7.983, 2.879, 10.467], [4.647, 9.438, 7.241], [2.734, 10.109, 9.314], [0.233, 6.815, 5.987], [1.908, 10.267, 7.959], [6.268, 4.406, 8.445], [8.918, 1.454, 7.759], [4.84, 5.424, 5.838], [8.172, 6.131, 15.722], [10.433, 8.205, 8.236], [7.174, 6.103, 14.44], [6.755, 3.858, 9.906], [7.622, 9.087, 7.516], [9.131, 6.912, 10.28], [4.16, 0.255, 6.388], [5.475, 5.844, 8.412], [0.189, 3.565, 12.039], [4.175, 7.852, 6.994], [10.364, 5.351, 6.626], [8.543, 8.26, 6.463], [1.026, 4.237, 6.768], [5.551, 6.059, 14.777], [3.412, -0.112, 13.879], [4.233, 2.712, 5.244], [7.336, 1.847, 11.523], [5.255, 3.833, 5.859], [0.997, 2.609, 17.236], [7.236, 0.774, 22.876], [7.555, 2.528, 18.791], [7.239, 4.274, 22.886], [1.984, 0.772, 22.876], [8.975, 2.496, 17.346], [3.28, 9.515, 22.507], [6.231, 9.588, 17.351], [7.477, 6.031, 18.914], [10.006, 2.522, 21.117], [6.136, 0.784, 19.29], [10.106, 0.896, 15.515], [3.381, 4.182, 18.979], [9.677, 7.774, 22.928], [7.284, 6.021, 20.924], [4.815, 4.077, 17.434], [6.191, 2.445, 17.327], [7.28, 9.524, 20.919], [2.367, 6.017, 18.799], [0.904, 0.741, 19.172], [0.925, 7.829, 19.253], [6.145, 7.705, 19.199], [7.285, 2.531, 20.922], [3.426, 7.835, 18.972], [10.224, 4.172, 17.547], [2.032, 6.018, 20.924], [3.282, 2.518, 22.51], [7.236, 7.775, 22.877], [7.601, 9.5, 18.797], [6.119, 4.354, 19.128], [8.532, 9.521, 22.502], [4.752, 9.517, 21.117], [0.618, 0.772, 21.402], [8.533, 2.52, 22.506], [3.725, 9.57, 17.136], [8.533, 6.021, 22.509], [3.281, 6.016, 22.512], [0.618, 7.771, 21.403], [4.426, 7.768, 22.934], [4.93, 0.759, 17.643], [4.43, 4.266, 22.936], [9.04, 9.531, 17.368], [5.867, 7.768, 21.406], [8.763, 7.58, 18.864], [4.755, 6.019, 21.123], [10.083, 0.774, 17.498], [1.984, 7.768, 22.879], [0.621, 4.272, 21.407], [3.996, 6.006, 17.49], [2.319, 9.519, 18.786], [9.677, 0.769, 22.927], [10.004, 9.522, 21.111], [5.038, 7.428, 15.456], [4.425, 0.763, 22.93], [2.035, 2.528, 20.923], [2.602, 1.087, 10.173], [0.89, 4.226, 19.281], [3.464, 0.754, 19.06], [4.906, 7.902, 17.444], [5.872, 4.271, 21.41], [5.201, 4.667, 15.524], [2.292, 2.483, 18.797], [3.651, 2.421, 17.136], [4.757, 2.521, 21.123], [2.031, 9.519, 20.92], [9.68, 4.269, 22.93], [5.866, 0.769, 21.404], [9.302, 7.298, 15.72], [10.26, 7.885, 17.497], [1.988, 4.271, 22.884], [8.618, 0.776, 19.062], [10.005, 6.021, 21.12], [0.385, 6.896, 13.996], [4.619, 8.188, 11.98], [10.477, 10.042, 14.096], [1.602, 2.192, 14.987], [1.085, 9.395, 17.134], [2.195, 8.519, 15.291], [9.033, 4.786, 15.955], [6.255, 10.234, 13.026], [0.543, 0.683, 11.096], [8.757, 2.668, 14.79], [4.248, 0.388, 14.513], [1.556, 1.444, 10.86], [4.812, 3.841, 12.817], [7.089, 6.322, 16.966], [5.016, 0.89, 15.24]]}, "run_times": ["melt and quench of 2 cells with the learned potential PET-MAD, 64 runs (159 atoms): 2,135 to 7,452 s each on 4 vCPUs (AMD EPYC, Intel Xeon).", "r²SCAN relaxation, 126 runs (159 atoms): 114 to 886 s each on 16 vCPUs (AMD EPYC, Intel Xeon).", "HSE06 single point, 4 runs (159 atoms): 567 to 666 s each on 16 vCPUs (AMD EPYC, Intel Xeon)."]}